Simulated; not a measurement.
{"formula": "HfAt2O7", "space_group": "Cmcm", "property": "effective masses", "method": {"name": "r²SCAN without spin–orbit coupling or phonons, as the bare bands' conductivity masses, averaged over each edge's carriers at 300 K", "program": "The DFT code and BoltzTraP2 26.3.1", "known_error": "Without spin–orbit coupling, masses in compounds of Tl, Pb, Bi, Po or At can be far off, and in our tests on two lead chalcogenides were about four times the measured ones or more."}, "notes": ["A carrier's mass is the harmonic mean over directions.", "The distance to the next band is the least at one k-point, among the states within 0.1 eV of the edge.", "Spin–orbit coupling on its heavy atoms can change the masses markedly.", "Coordinates of k are in the reciprocal axes of the conventional cell.", "The remaining notes are on the crystal's structure and ground state.", "Nearly all the compounds of At from which the hull is built are copies of like elements' compounds, so a missing competing phase is likelier than usual.", "Spin–orbit coupling, left out unless a result names it, is strong in At. In our r²SCAN tests it raised four astatides' formation energies by 0.2 eV per At atom, lowered KAtF₄'s by as much, and narrowed the astatides' gaps by up to 0.9 eV.", "The gap in r²SCAN is typically 20 to 30% too narrow, by our tests.", "With spin–orbit coupling a gap in r²SCAN is usually too narrow, so it needn't be nearer the real one than the gap without."], "values": {"electron_mass_mₑ": 1.4, "electron_masses_by_direction_mₑ": {"along c": 0.89, "along b": 1.8, "along a": 2.0}, "electron_density_of_states_mass_mₑ": 2.4, "effective_density_of_conduction_states_at_300_K_per_cm3": 9.3e+19, "conduction_bottom_at": "near k = (0, 0, 0.25)", "distance_to_the_next_conduction_band_eV": 0.24, "hole_mass_mₑ": 0.85, "hole_masses_by_direction_mₑ": {"along b": 0.35, "along a": 1.8, "along c": 8.6}, "hole_density_of_states_mass_mₑ": 2.1, "effective_density_of_valence_states_at_300_K_per_cm3": 7.9e+19, "valence_top_at": "Γ", "distance_to_the_next_valence_band_eV": 0.0}, "structure": {"cell": {"a": 10.647, "b": 7.989, "c": 7.452}, "sites": [["Hf", "4a", 0, 0, 0], ["At", "8g", 0.2408, 0.2619, 0.25], ["O", "4c", 0, 0.0954, 0.25], ["O", "8g", 0.1906, 0.5337, 0.25], ["O", "16h", 0.1397, 0.1787, 0.5543]], "relaxed_in": "r²SCAN", "starting_structure": "a guess, made by putting other elements into another crystal's structure, with its cell estimated from like compounds, by learned potentials and a fit to DFT's volumes"}, "ground_state": {"method": "r²SCAN", "program": "dft", "energy_above_hull_meV_per_atom": 23, "magnetic_order": "none"}, "notes_on_the_results": {"notes": ["The valence band comes within 0.02 eV of its top at a point near k = (0, 0, 0.25) too."]}, "run_times": {"this_property": ["r²SCAN single point with band energies, 6 runs (20 atoms, 36 k-points): from 9 s (bands at 42 k-points) to 28 s (bands at 320 k-points) on 16 vCPUs (AMD EPYC), summing to 2.4 min.", "r²SCAN single point with band energies (20 atoms, 36 k-points, bands at 2 k-points): 10 s on 4 vCPUs (AMD EPYC).", "BoltzTraP2, band interpolation and Boltzmann transport (20 atoms, 8 bands, 741 irreducible k-points): 23 s on 4 vCPUs (Intel Xeon).", "Together these used 40 vCPU-minutes."]}}